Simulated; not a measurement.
{"formula": "Na2YIrO6", "space_group": "P2_1/c", "property": "Bader charges", "method": {"name": "r²SCAN, with Bader's analysis of the density", "program": "our DFT code", "known_error": "In our tests on over 100 crystals, our DFT code's and VASP's mean charges of an element differed by 0.01 e in the median, and by about 0.3 e at most, in perchlorates, where our DFT code's match a calculation with all the electrons."}, "notes": ["A Bader charge is not an oxidation state: in a salt it's usually smaller, and in an alloy it also counts how the atoms share the space.", "Our own script averages the atoms' charges, and gives any maximum of the density on a bond between two like atoms of a non-metal or metalloid to those atoms.", "Electrons between the atoms, as in an electride, count as an atom's unless the density has a maximum there.", "The values leave out spin–orbit coupling.", "The remaining notes are on the crystal's structure and ground state.", "Without a U, r²SCAN can turn an insulating oxide or halide with moments into a metal.", "The magnetic orders were compared without spin–orbit coupling, which is strong on Ir, and can change which is lowest.", "r²SCAN can give a metal moments that are too large, or that the real one lacks, and can choose the wrong order."], "values": {"mean_charges_e": {"Na": 0.89, "Y": 2.24, "Ir": 2.5, "O": -1.08}, "mean_basin_volumes_Å3": {"Na": 8.3, "Y": 12.3, "Ir": 10.0, "O": 14.4}}, "structure": {"cell": {"a": 5.556, "b": 5.684, "c": 9.669, "beta": 124.7}, "sites": [["Na", "4e", 0.2605, 0.043, 0.7498], ["Y", "2a", 0, 0, 0], ["Ir", "2d", 0.5, 0, 0.5], ["O", "4e", 0.1801, 0.0276, 0.272], ["O", "4e", 0.2702, 0.6844, 0.0453], ["O", "4e", 0.3725, 0.2253, 0.0504]], "relaxed_in": "r²SCAN", "starting_structure": "a calculated one from the Alexandria database"}, "ground_state": {"method": "r²SCAN", "program": "our DFT code", "energy_above_hull_meV_per_atom": 48, "magnetic_order": "antiferromagnetic"}, "run_times": {"this_property": ["Our DFT code, r²SCAN single point with Bader charges (40 atoms, 200 k-points, spin-polarised): 1.8 min on 16 vCPUs (Intel Xeon)."]}}